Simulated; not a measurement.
{"formula": "La4Ni3FeO12", "space_group": "P-1", "property": "band gap", "method": {"name": "HSE06, without phonons or spin–orbit coupling", "program": "dft", "known_error": "In our tests HSE06 and r²SCAN disagreed on which magnets are half-metals, as on Co₂MnSi and Co₂FeSi, and we have no test of one spin's gap against measurement."}, "notes": ["HSE06 exaggerates a metal's splitting of the spins, and can make a half-metal of one that really has no such gap, or no moments.", "The calculation keeps the crystal's symmetry, so it could miss a gap that needs orbitals or charges to order, or atoms to pair.", "The remaining notes are on the crystal's structure and ground state.", "r²SCAN+U can choose the wrong magnetic order, or give one to a crystal that really has none."], "caution": "Some of these results are doubtful; see the notes after them.", "values": {"band_gap_eV": 0.0, "gap_of_one_spin_eV": 3.79, "sizes_of_the_largest_moments_within_atomic_spheres_μB": {"Fe": 3.72, "Ni": 1.42}}, "structure": {"cell": {"a": 5.428, "b": 5.506, "c": 7.743, "alpha": 90, "beta": 88.83, "gamma": 90}, "sites": [["La", "2i", 0.002, 0.4994, 0.2453], ["La", "2i", 0.4982, 1, 0.7546], ["Ni", "1a", 0, 0, 0], ["Ni", "1b", 0, 0, 0.5], ["Ni", "1e", 0.5, 0.5, 0], ["Fe", "1h", 0.5, 0.5, 0.5], ["O", "2i", 0.0005, 0.9423, 0.7527], ["O", "2i", 0.2223, 0.717, 0.4733], ["O", "2i", 0.2211, 0.2767, 0.9717], ["O", "2i", 0.2776, 0.7795, 0.0277], ["O", "2i", 0.282, 0.223, 0.5278], ["O", "2i", 0.4988, 0.554, 0.7493]], "relaxed_in": "r²SCAN+U (U = 2.4 eV on Ni and 2.5 eV on Fe)", "starting_structure": "a calculated one from the Materials Project"}, "ground_state": {"method": "r²SCAN+U", "program": "dft", "energy_above_hull_meV_per_atom": 2, "band_gap_eV": 0.0, "magnetic_order": "ferromagnetic"}, "notes_on_the_results": {"notes": ["Those differ slightly, which adds to the error of any difference between the runs, and can by itself fail a check.", "It is a half-metal in HSE06: the minority spin has a gap of 3.79 eV, with the Fermi level about 1.6 eV above the gap's lower edge.", "In r²SCAN+U it is a half-metal too.", "The remaining notes are on the crystal's structure and ground state.", "The crystal comes out as a metal with its U, which suits insulators: a U favours moments, and an order of charges or orbitals that would open a gap can be missed."]}, "run_times": {"this_property": ["HSE06 single point with band energies, 2 runs (20 atoms, 64 k-points, bands at 9 k-points, spin-polarised): 1.9 to 2.1 min each on 16 vCPUs (AMD EPYC).", "PBEsol+U single point, 4 runs (20 atoms, 12 k-points, spin-polarised): 10 to 52 s each on 4 vCPUs (AMD EPYC), summing to 99 s.", "PBEsol+U search for the lowest filling of the orbitals (20 atoms, 12 k-points, spin-polarised, light settings): 76 s on 4 vCPUs (AMD EPYC).", "PBEsol+U single point, 2 runs (20 atoms, 12 k-points, spin-polarised): 20 to 23 s each on 4 vCPUs (AMD EPYC).", "Together these used 79 vCPU-minutes."]}}